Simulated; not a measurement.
{"material": "GaN with Zn on 2.08% of the cation sites and O on 2.08% of the anion sites, stress-free", "wanted": "its permittivity, stiffness and piezoelectric constants", "series": ["Wurtzites with 1 Zn on cation sites and 1 O on anion sites, in a cell of 48 formula units, stress-free: the host changes", "GaN with 1 X on cation sites and 1 O on anion sites, in a cell of 48 formula units, stress-free: the element X changes", "GaN with n Zn on cation sites and n O on anion sites, in a cell of 48 formula units, stress-free: the number n changes"], "method": "Plane-wave PAW DFT in our DFT code, at 0 K, in a neutral periodic cell of 48 formula units, Ga47ZnN47O, with a smooth cutoff centred at 570 eV (510 in HSE06). Structures were searched with the learned potential PET-MAD, and relaxed on the forces of r²SCAN+rVV10. The cations are in one fixed quasi-random arrangement. Vacancies and guest anions are on the lowest sites that a search of the stress-free phase found. The cell's a and c are relaxed, and it keeps its hexagonal shape. Values in r²SCAN, PBEsol, LDA and HSE06 are each relaxed again in that functional, on its own lattice. Gaps are between the last filled and the first empty level on four k-points that include Γ, after a search for lower electronic states. Optical permittivities and Born charges are by perturbation theory, on k-points that our DFT code refines. The ions' harmonic response, the stiffness and the Berry phases are by finite differences on a shifted 2×2×2 k-mesh, and in HSE06 on those four points.", "definitions": "Permittivities are relative and at fixed strain, stiffnesses are at fixed field, and piezoelectric constants are the proper ones. All are those of one domain, with no part from moving walls, hopping defects or a change of phase. Axis 3 is c, from a cation to the anion that it bonds along c, and the tensors are averaged about it. d33f = e33/C33 and e31f = e31 − e33·C13/C33 are a clamped film's, kt² = e33²/(e33² + ε₀·ε33·C33), and the sound speed is the longitudinal one at open circuit. The effective polar frequency is that at which one vibration with all the Born charges' strength would give the ions' part of the permittivity. The shifts are means along axis 3, for a field or a strain along it, and linearity is tested only there. Coordinations are Hoppe's effective ones.", "known_errors": ["Mean errors of r²SCAN+rVV10 against measurements at room temperature, with marks that were set beforehand: undoped wurtzites' stiffness, 5% on 15 values (mark 10%); undoped wurtzites' piezoelectric constants, 17% on 6 values (mark 20%); undoped wurtzites' static permittivity, 8% on 5 values (mark 15%); d33 in wurtzite alloys other than AlScN, 57% on 4 values (mark 30%), which misses; their gain in d33, 37% on 6 changes with doping (mark 50%); wurtzites' optical permittivity, 12% on 11 values (mark 10%) and 37% on 5 changes with doping (mark 50%), which misses.", "For GaN alone, the sizes were off by these amounts: static permittivity +0 to +1% (2 values); stiffness −2 to +5% (5 values); optical permittivity +1% (1 value).", "Most alloys' measured values are films' or resonators', and laboratories differ by up to about half, so that error may not all be the method's. Strained films, GaN's piezoelectric constants and hosts other than AlN, GaN and ZnO weren't checked against measurements.", "Against denser k-meshes, in three alloys, the semilocal permittivities, stiffnesses and e33 moved by 0.2% at most, and the shears' e by under 2%.", "In 8 polar cells VASP, along our DFT code's patterns of shifts, differed on average by 12.6% in the ions' part of ε33, 1.2% in e33 and 0.3% in C33.", "In 12 nitride alloys, the standard deviation between two or three quasi-random arrangements was 0 to 8% in e33, 1 to 12% in d33f and 0 to 5% in ε33."], "phases": {"wurtzite": {"static_permittivity_33": {"r²SCAN+rVV10": 10.58, "r²SCAN": 10.67, "PBEsol": 11.24, "LDA": 10.75, "HSE06": 10.32}, "static_permittivity_11": {"r²SCAN+rVV10": 9.58, "r²SCAN": 9.65, "PBEsol": 10.16, "LDA": 9.76, "HSE06": 9.3}, "optical_permittivity_33": {"r²SCAN+rVV10": 5.53, "r²SCAN": 5.52, "PBEsol": 6.02, "LDA": 5.81, "HSE06": 5.2}, "optical_permittivity_11": {"r²SCAN+rVV10": 5.37, "r²SCAN": 5.36, "PBEsol": 5.83, "LDA": 5.64, "HSE06": 5.06}, "e33_C_per_m2": {"r²SCAN+rVV10": 0.8, "r²SCAN": 0.74, "PBEsol": 0.76, "LDA": 0.82, "HSE06": 0.78}, "e31_C_per_m2": {"r²SCAN+rVV10": -0.44, "r²SCAN": -0.41, "PBEsol": -0.42, "LDA": -0.46, "HSE06": -0.41}, "e15_C_per_m2": {"r²SCAN+rVV10": -0.31, "r²SCAN": -0.28, "PBEsol": -0.29, "LDA": -0.32, "HSE06": -0.29}, "d33_pm_per_V": {"r²SCAN+rVV10": 2.7, "r²SCAN": 2.5, "PBEsol": 2.7, "LDA": 2.8, "HSE06": 2.6}, "d31_pm_per_V": {"r²SCAN+rVV10": -1.4, "r²SCAN": -1.3, "PBEsol": -1.5, "LDA": -1.5, "HSE06": -1.4}, "d15_pm_per_V": {"r²SCAN+rVV10": -3.3, "r²SCAN": -3.0, "PBEsol": -3.3, "LDA": -3.4, "HSE06": -3.0}, "d33f_pm_per_V": {"r²SCAN+rVV10": 2.01, "r²SCAN": 1.87, "PBEsol": 2.01, "LDA": 2.03, "HSE06": 1.97}, "e31f_C_per_m2": {"r²SCAN+rVV10": -0.64, "r²SCAN": -0.58, "PBEsol": -0.61, "LDA": -0.67, "HSE06": -0.6}, "thickness_coupling_kt2_percent": {"r²SCAN+rVV10": 1.7, "r²SCAN": 1.4, "PBEsol": 1.5, "LDA": 1.7, "HSE06": 1.7}, "C33_GPa": {"r²SCAN+rVV10": 398, "r²SCAN": 394, "PBEsol": 377, "LDA": 404, "HSE06": 396}, "C11_GPa": {"r²SCAN+rVV10": 359, "r²SCAN": 356, "PBEsol": 339, "LDA": 361, "HSE06": 362}, "C12_GPa": {"r²SCAN+rVV10": 136, "r²SCAN": 131, "PBEsol": 127, "LDA": 138, "HSE06": 133}, "C13_GPa": {"r²SCAN+rVV10": 99, "r²SCAN": 95, "PBEsol": 93, "LDA": 101, "HSE06": 97}, "C44_GPa": {"r²SCAN+rVV10": 95, "r²SCAN": 96, "PBEsol": 90, "LDA": 94, "HSE06": 98}, "sound_speed_along_c_km_per_s": {"r²SCAN+rVV10": 8.13, "r²SCAN": 8.09, "PBEsol": 7.92, "LDA": 8.09, "HSE06": 8.12}, "gap_eV": {"r²SCAN+rVV10": 2.27, "r²SCAN": 2.27, "PBEsol": 1.8, "LDA": 2.03, "HSE06": 3.15}, "lattice_constants_A": {"r²SCAN+rVV10": [3.178, 5.176], "r²SCAN": [3.185, 5.187], "PBEsol": [3.184, 5.187], "LDA": [3.154, 5.142], "HSE06": [3.187, 5.18]}, "what_explains_them_in_r²SCAN+rVV10": {"c_over_a": 1.629, "mean_u": 0.3766, "least_and_most_buckling_of_a_column_A": [0.62, 0.65], "volume_per_cation_site_A3": 22.64, "density_g_per_cm3": 6.138, "by_element": {"Ga": {"coordination": 4.0, "bond_A": 1.943, "bader_charge_e": 1.67, "born_charge_11_33_e": [2.64, 2.77], "shift_against_N_pm_per_MV_per_cm": 0.23, "shift_against_N_pm_per_percent_of_strain": 0.84}, "Zn": {"coordination": 3.8, "bond_A": 2.005, "bader_charge_e": 1.13, "born_charge_11_33_e": [1.89, 2.08], "shift_against_N_pm_per_MV_per_cm": 0.24, "shift_against_N_pm_per_percent_of_strain": 1.38}, "N": {"coordination": 4.0, "bond_A": 1.943, "bader_charge_e": -1.67, "born_charge_11_33_e": [-2.62, -2.75]}, "O": {"coordination": 3.8, "bond_A": 1.994, "bader_charge_e": -1.34, "born_charge_11_33_e": [-2.55, -2.78], "shift_against_N_pm_per_MV_per_cm": -0.07, "shift_against_N_pm_per_percent_of_strain": -0.16}}, "vacancies'_and_guest_anions'_sites": [{"what": "O", "bonded_sites": ["Ga", "Ga", "Ga", "Zn"], "nearest_dopant_A": 1.9}], "effective_polar_frequency_11_33_per_cm": [551, 528], "ions'_part_of_the_permittivity_33": {"linear": 5.05, "between fields of ±1 MV/cm": 5.05}, "with_the_ions_clamped": {"e33_C_per_m2": -0.86, "C33_GPa": 462}, "ions'_part_of_e33_C_per_m2": {"linear": 1.66, "between strains of ±0.5%": 1.66}}}}, "changes": {"from": "GaN, stress-free", "the wurtzite phase's static permittivity along c": {"r²SCAN+rVV10": 0.04, "r²SCAN": 0.04, "PBEsol": 0.05, "LDA": 0.05, "HSE06": 0.04, "methods_agree_on_the_sign": "too close to tell"}, "the wurtzite phase's e33, in C/m²": {"r²SCAN+rVV10": 0.01, "r²SCAN": 0.01, "PBEsol": 0.01, "LDA": 0.01, "HSE06": 0.01, "methods_agree_on_the_sign": "too close to tell"}, "the wurtzite phase's d33 with its plane clamped, in pm/V": {"r²SCAN+rVV10": 0.05, "r²SCAN": 0.05, "PBEsol": 0.05, "LDA": 0.05, "HSE06": 0.05, "methods_agree_on_the_sign": "too close to tell"}, "the wurtzite phase's thickness coupling kt², in %": {"r²SCAN+rVV10": 0.1, "r²SCAN": 0.0, "PBEsol": 0.0, "LDA": 0.0, "HSE06": 0.1, "methods_agree_on_the_sign": "too close to tell"}, "the wurtzite phase's C33, in GPa": {"r²SCAN+rVV10": -6, "r²SCAN": -5, "PBEsol": -5, "LDA": -5, "HSE06": -5, "methods_agree_on_the_sign": "yes"}}, "r²SCAN+rVV10_structure_of_the_wurtzite_phase": {"cell_A": [[9.535, 0.0, 0.0], [0.0, 11.01, 0.0], [0.0, 0.0, 10.352]], "fractional_positions": {"Ga": "0.9995 0.0001 0.0000; 0.1667 0.2502 0.9999; 0.0002 0.1674 0.2497; 0.1665 0.4167 0.2502; 0.9953 0.0022 0.5015; 0.1683 0.2506 0.5001; 0.0005 0.1669 0.7498; 0.1667 0.4167 0.7498; 0.9999 0.4997 0.9999; 0.1665 0.7495 0.0001; 0.9991 0.6663 0.2499; 0.1666 0.9166 0.2440; 0.9993 0.4996 0.5002; 0.1661 0.7451 0.5014; 0.9995 0.6668 0.7502; 0.1680 0.9173 0.7513; 0.3337 0.0002 0.9998; 0.5001 0.2502 0.9999; 0.3332 0.1677 0.2509; 0.5001 0.4164 0.2500; 0.4987 0.2501 0.4993; 0.3332 0.1658 0.7503; 0.4998 0.4164 0.7496; 0.3333 0.4998 0.9998; 0.5002 0.7498 0.9999; 0.3342 0.6663 0.2497; 0.5008 0.9160 0.2509; 0.3335 0.4999 0.4997; 0.5011 0.7507 0.5001; 0.3338 0.6669 0.7498; 0.4990 0.9169 0.7504; 0.6666 0.0002 0.9999; 0.8331 0.2498 0.9997; 0.6664 0.1666 0.2501; 0.8332 0.4165 0.2497; 0.6651 0.9992 0.4995; 0.8330 0.2496 0.4999; 0.6662 0.1665 0.7494; 0.8333 0.4164 0.7500; 0.6666 0.4998 0.9998; 0.8330 0.7500 0.9999; 0.6664 0.6663 0.2501; 0.8324 0.9166 0.2501; 0.6670 0.4996 0.5001; 0.8324 0.7499 0.5003; 0.6664 0.6664 0.7500; 0.8328 0.9166 0.7500", "Zn": "0.3427 0.0048 0.5038", "N": "0.9998 0.0001 0.1895; 0.1661 0.2504 0.1877; 0.0012 0.1660 0.4382; 0.1658 0.4180 0.4384; 0.0008 0.9994 0.6877; 0.1666 0.2503 0.6886; 0.9999 0.1664 0.9382; 0.1665 0.4169 0.9382; 0.9998 0.5001 0.1882; 0.1665 0.7497 0.1896; 0.9993 0.6670 0.4383; 0.9998 0.5003 0.6884; 0.1663 0.7508 0.6876; 0.9999 0.6666 0.9385; 0.1659 0.9162 0.9403; 0.3331 0.9999 0.1898; 0.5004 0.2501 0.1878; 0.3323 0.1722 0.4359; 0.5004 0.4178 0.4382; 0.3326 0.9996 0.6948; 0.4997 0.2500 0.6881; 0.3333 0.1671 0.9395; 0.4999 0.4169 0.9380; 0.3332 0.4999 0.1883; 0.5000 0.7493 0.1877; 0.3330 0.6679 0.4382; 0.5050 0.9130 0.4358; 0.3332 0.5004 0.6881; 0.5002 0.7498 0.6886; 0.3329 0.6667 0.9382; 0.5004 0.9163 0.9395; 0.6670 0.0003 0.1878; 0.8334 0.2498 0.1882; 0.6666 0.1665 0.4384; 0.8336 0.4160 0.4381; 0.6666 0.9997 0.6882; 0.8336 0.2496 0.6881; 0.6666 0.1667 0.9378; 0.8333 0.4164 0.9383; 0.6668 0.4998 0.1881; 0.8331 0.7501 0.1883; 0.6674 0.6655 0.4384; 0.8344 0.9164 0.4383; 0.6668 0.4997 0.6884; 0.8332 0.7500 0.6884; 0.6668 0.6665 0.9382; 0.8334 0.9167 0.9383", "O": "0.1572 0.9116 0.4345"}}, "run_times": ["one phase's search with PET-MAD, and its r²SCAN+rVV10 relaxations in our DFT code, 2 runs (96 atoms): 213 to 344 s each on 8 vCPUs (AMD EPYC).", "r²SCAN+rVV10 relaxations and responses to fields and strains, for 1 phase, in our DFT code (96 atoms): 3,513 s on 16 vCPUs (AMD EPYC).", "the phases relaxed again in r²SCAN, in our DFT code, with steps from PET-MAD (96 atoms): 60 s on 8 vCPUs (AMD EPYC).", "r²SCAN relaxations and responses to fields and strains, for 1 phase, in our DFT code (96 atoms): 4,266 s on 16 vCPUs (AMD EPYC).", "the phases relaxed again in PBEsol, in our DFT code, with steps from PET-MAD (96 atoms): 42 s on 8 vCPUs (Intel Xeon).", "PBEsol relaxations and responses to fields and strains, for 1 phase, in our DFT code (96 atoms): 3,727 s on 16 vCPUs (Intel Xeon).", "the phases relaxed again in LDA, in our DFT code, with steps from PET-MAD (96 atoms): 55 s on 8 vCPUs (Intel Xeon).", "LDA relaxations and responses to fields and strains, for 1 phase, in our DFT code (96 atoms): 4,907 s on 16 vCPUs (Intel Xeon).", "HSE06 relaxations and responses to fields and strains, for 1 phase, in our DFT code (96 atoms): 10,059 s on 16 vCPUs (Intel Xeon)."]}